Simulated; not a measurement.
{"film": "amorphous In–Ga–Zn oxide (In:Ga:Zn = 1:4:1)", "defect": "two H in an oxygen vacancy", "method": "Plane-wave PAW DFT in VASP 6.6.1, with the potentials In_d, Ga_d_GW, Zn, O and H, at 450 eV, in a periodic amorphous cell of about 72 metal atoms, made self-consistent at the one k-point (¼, ¼, ¼). Each run begins with a rough one in PBEsol, which in a charged cell gives a BRMIX warning, as it starts from neutral atoms. Every run is a single point at a structure that r²SCAN relaxed in our DFT code, in a cell that a learned potential had quenched. A defect's structure is a minimum from a search about one site. It needn't be the lowest there, nor its charge the stable one. The cell has one defect for about 100 O, and a uniform background cancels any charge. Its O are matched to the perfect film's by the least movement, which also names any vacant site, and a distance from the defect is from the nearest of that site and its H. r²SCAN and LAK are meta-GGAs, and HSE06 is a screened hybrid. A quadrupole coupling, as NMR sees it, is C_Q = eQV_zz/h, where V_zz is the largest principal value in size of the electric field gradient at the nucleus, with the atoms at rest and no spin. η is that tensor's asymmetry, from 0 to 1, and near 1 the sign of C_Q means little. Q is 2.85783 for ²H, −25.58 for ¹⁷O, 772 for ¹¹⁵In, 107 for ⁷¹Ga and 122 for ⁶⁷Zn, in mb (Pyykkö, Mol. Phys. 116, 1328, 2018), the last good to 8%. The cores are frozen, so their polarisation is left out. The atoms described are any H, any hydroxyl's O, the nearest metal to any H on metal and, where electrons are trapped, the nearby metal or pair of metals whose spheres gain most s electrons in r²SCAN. Beside an H, those must also match the metals that hold the electrons in our DFT code. If that leaves no O or no metal, the most changed one is added, which is that within 4 Å whose 1s level the defect moves most, up or down. In, Ga and Zn count as bonded to O within 2.65, 2.35 and 2.5 Å, and to H within 2.45, 2.2 and 2.25, and H to O within 1.3.", "film's_making": "The film is modelled by 8 cubic, periodic and stoichiometric cells of 174 atoms, with no surface and no hydrogen of their own. A learned potential cooled each from a melt, at 10 K/ps from 1,900 to 700 K, at no pressure. r²SCAN relaxed the cells to zero pressure, though a cube keeps a shear stress of about 1 GPa, and aged them: it put a vacancy (neutral, and +2) or a proton at each O, or a hydride beside each metal atom, relaxed, undid that and relaxed again, and kept any form that was over 0.04 eV lower with no O–O or metal–metal bond. A wider search can still find lower ones. A sputtered or ALD film isn't made so, and its structure may differ.", "known_errors": "Against PySCF's r²SCAN with all electrons in 11 small molecules, the gradients at In, Ga and Zn were on average 10 to 12% too small with the usual potentials, and 2 to 4% with semicore ones, which free the next s and p shells. With either they were about 4% too small at O, and 3% too large at H. In four cells of amorphous InGaZnO₄, semicore potentials raised In's by 10%, Ga's by 9% and Zn's by 4%. No value here is corrected for that. In five defects' cells with the usual potentials, a cutoff of 600 eV or four k-points moved an element's in r²SCAN by under 1% on average. No larger cell was tried, and no second code has repeated a film.", "lab_check": "Against seven measured couplings of Zn, Ga and O in crystalline oxides and hydroxides, r²SCAN's median miss was 20%, which misses our bar of 15%, LAK's 20% and HSE06's 18%. r²SCAN's were 20 to 26% too small at three Ga, 43% at the one Zn, and up to 17% too large at three O. With semicore potentials, which we tried afterwards, its median miss was 18%. We found none at In or H, or in a film.", "series": "Quadrupole couplings: pairs of H in oxygen vacancies in amorphous In–Ga–Zn oxide (In:Ga:Zn = 1:4:1)", "cell": {"name": "cell 8, site 91", "atoms_with_no_defect": "In12 Ga48 Zn12 O102", "side_Å": 12.8, "film's_density_g/cm³": 5.53}, "charge": "+2", "hydrogen_is": "one H on metal and a hydroxyl", "metals_about_the_vacant_site_in_the_perfect_film": "InGaZn", "atoms_within_4_Å_of_the_defect_or_described_below,_by_their_numbers_in_this_cell,_xyz_in_Å": "the vacant site: -0.01 -0.38 0.03; H 173: 0.00 0.00 0.00; H 174: -1.35 -2.48 0.50; O 158: -1.06 -2.96 -0.31; Ga 19: -1.11 0.81 -1.06; O 134: -1.71 -1.88 2.29; In 0: 1.68 0.58 1.00; Zn 63: 0.31 -1.77 -1.62; O 131: -3.57 -2.37 0.35; Ga 27: -2.17 -4.54 -0.49; O 87: -0.40 -0.18 -2.56; In 6: 0.71 -4.32 0.63; Ga 23: -3.48 -1.17 1.77; O 150: -1.49 2.40 -0.16; O 159: 2.44 0.85 -1.28; Ga 14: -1.49 -3.44 3.26; Ga 56: -3.41 -1.62 -1.38; O 147: 1.43 2.53 0.26; O 145: 0.65 0.05 2.86; O 101: -2.82 0.05 -0.91; O 165: 0.20 -3.88 2.64; O 74: 1.70 -2.78 -0.49; O 116: -1.04 -5.47 0.57; O 129: -2.47 0.48 1.92; Ga 57: -1.15 -0.23 3.02; O 157: -0.33 2.38 -2.41; O 140: 3.10 -0.86 1.36; O 155: -2.43 -1.99 -2.96; O 114: -3.89 -5.04 -0.26; O 125: -2.88 -4.69 3.06; Ga 21: -2.81 2.17 1.21; O 90: 0.19 -3.25 -2.86; O 143: -1.81 -5.02 -2.29; Ga 44: -0.15 3.68 -1.00; Ga 15: 3.40 -2.14 0.08; Ga 55: 0.41 1.26 -3.67; O 127: 2.22 -1.71 -2.95; Ga 32: -5.10 -3.61 -0.09", "nuclei": [{"nucleus": "²H of atom 173", "is": "an H on metal", "neighbours_(and_how_many_O_each_metal_has)": "Ga at 1.73 Å (4 O), In at 2.04 Å (5 O); nearest O at 2.60 and 2.83 Å", "C_Q_MHz": {"r²SCAN": 0.054, "LAK": 0.056, "HSE06": 0.056}, "η": {"r²SCAN": 0.24, "LAK": 0.24, "HSE06": 0.25}}, {"nucleus": "²H of atom 174", "is": "a hydroxyl's H", "neighbours_(and_how_many_O_each_metal_has)": "nearest O at 0.984 and 1.92 Å; its O has Ga at 1.95 Å (4 O), Zn at 2.23 Å (5 O), In at 2.42 Å (5 O)", "C_Q_MHz": {"r²SCAN": 0.236, "LAK": 0.235, "HSE06": 0.237}, "η": {"r²SCAN": 0.04, "LAK": 0.04, "HSE06": 0.04}}, {"nucleus": "¹⁷O of atom 158", "is": "a hydroxyl's O", "neighbours_(and_how_many_O_each_metal_has)": "Ga at 1.95 Å (4 O), Zn at 2.23 Å (5 O), In at 2.42 Å (5 O); H at 0.984 Å", "from_the_defect_Å": 0.98, "in_the_perfect_film": "Ga at 1.82 Å (4 O), Ga at 1.88 Å (5 O), Zn at 2.06 Å (5 O)", "moved_from_there_Å": 0.88, "in_the_perfect_film_in_r²SCAN": {"C_Q_MHz": 6.03, "η": 0.3}, "C_Q_MHz": {"r²SCAN": -4.88, "LAK": -5.12, "HSE06": -4.91}, "η": {"r²SCAN": 0.79, "LAK": 0.73, "HSE06": 0.79}}, {"nucleus": "⁷¹Ga of atom 19", "is": "the nearest metal to an H on metal", "neighbours": "O at 1.87, 1.88, 1.94 and 2.22 Å; H at 1.73 Å; nearest metal Zn at 2.99 Å", "from_the_defect_Å": 1.73, "in_the_perfect_film": "O at 1.82, 1.85, 1.87 and 1.94 Å; nearest metal Zn at 2.77 Å", "moved_from_there_Å": 0.25, "in_the_perfect_film_in_r²SCAN": {"C_Q_MHz": 21.4, "η": 0.6}, "C_Q_MHz": {"r²SCAN": -20.8, "LAK": -20.9, "HSE06": -21.8}, "η": {"r²SCAN": 0.86, "LAK": 0.86, "HSE06": 0.86}}], "other_atoms_within_4_Å": {"columns": "the atom (and its neighbours), its distance from the defect in Å, C_Q in MHz in the perfect film in r²SCAN, the same here in r²SCAN, LAK and HSE06, and η here in r²SCAN", "rows": ["O 134 (Ga3) 1.92 4.83 3.36 3.14 3.47 0.64", "In 0 (5 O and 1 H, was 6 O) 2.04 -182 -291 -290 -309 0.28", "Zn 63 (5 O) 2.18 -28.6 19.7 20.1 20.3 0.74", "O 131 (Ga3) 2.22 4.89 4.45 4.24 4.58 0.56", "Ga 27 (4 O) 2.43 15.2 -21.8 -21.9 -22.8 0.97", "O 87 (Ga3Zn) 2.60 2.73 -2.30 -2.21 -2.37 0.73", "In 6 (5 O, was 4 O) 2.76 221 190 188 197 0.66", "Ga 23 (5 O) 2.80 22.1 17.5 17.6 18.0 0.17", "O 150 (Ga3) 2.83 5.85 5.42 5.11 5.63 0.24", "O 159 (InGa2) 2.89 4.26 4.10 3.76 4.33 0.74", "Ga 14 (4 O) 2.92 11.4 -12.6 -12.5 -13.1 0.66", "Ga 56 (4 O, was 5 O) 2.92 9.1 33.8 33.9 34.7 0.41", "O 147 (InGa3) 2.92 1.82 2.33 2.17 2.46 0.28", "O 145 (InGa2) 2.93 5.60 5.85 5.43 6.08 0.09", "O 101 (InGa2) 2.96 5.21 5.19 4.98 5.33 0.88", "O 165 (In2Ga) 2.98 6.55 6.57 6.08 6.83 0.53", "O 74 (InGa2Zn) 2.99 3.83 3.02 2.81 3.17 0.47", "O 116 (InGa2) 3.01 5.86 5.14 4.78 5.37 0.25", "O 129 (Ga3) 3.16 6.08 6.11 5.75 6.29 0.12", "Ga 57 (4 O) 3.21 16.6 19.0 19.0 19.8 0.22", "O 157 (Ga3Zn, was Ga2Zn) 3.40 4.91 -3.51 -3.32 -3.67 0.73", "O 140 (InGaZn) 3.41 5.65 5.97 5.49 6.21 0.16", "O 155 (Ga3, was Ga4) 3.66 1.87 5.42 5.25 5.53 0.49", "O 114 (Ga2Zn) 3.69 3.81 4.43 4.17 4.58 0.87", "O 125 (Ga2Zn) 3.71 5.27 5.22 4.92 5.37 0.56", "Ga 21 (4 O) 3.75 -12.9 -11.6 -11.6 -12.0 0.36", "O 90 (Ga2Zn) 3.78 5.34 5.43 5.20 5.55 0.93", "O 143 (Ga3) 3.80 4.72 5.24 4.96 5.37 0.40", "Ga 44 (6 O) 3.82 -19.6 -18.7 -19.0 -19.3 0.60", "Ga 15 (4 O) 3.84 13.0 9.8 9.7 10.1 0.55", "Ga 55 (5 O, was 4 O) 3.90 -22.5 -26.1 -26.3 -27.1 0.79", "O 127 (Ga3Zn, was Ga3) 3.95 5.12 3.80 3.63 3.95 0.54", "Ga 32 (5 O) 3.96 19.7 -13.8 -13.9 -14.4 0.71"]}, "run_times": ["r²SCAN ground state, with core levels and field gradients, in VASP, 2 runs (174 to 175 atoms): 599 to 799 s each on 16 vCPUs (AMD EPYC).", "LAK ground state, with core levels and field gradients, in VASP (175 atoms): 774 s on 16 vCPUs (Intel Xeon).", "HSE06 ground state, with core levels and field gradients, in VASP (175 atoms): 4,035 s on 16 vCPUs (Intel Xeon)."]}